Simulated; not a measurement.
{"formula": "Ba2In4Sn3Ge", "space_group": "P-4m2", "property": "orbital make-up of the electronic states", "method": {"name": "r²SCAN, with Löwdin's projections of the states", "program": "our DFT code", "known_error": "In our tests on 61 crystals, our DFT code and VASP agreed within 0.05 eV on a centre and 1 point on a share nine times in ten, but another choice of orbitals often changes a share by 10 to 60% of itself, and typically moves a centre by 0.1 eV, or by 0.3 for an early metal's d and 0.7 for a metal's p."}, "notes": ["Our DFT code projects the states on free atoms' orbitals, made orthogonal by Löwdin's method, and our own script averages over energy, so counts and shares are approximate.", "A shell's centre is the mean energy of the middle 80% of its filled states, over all its element's atoms, and its marks are the means around their 10% and 90% points. Its count includes its share of the bonds, so a formally empty shell has one too.", "Energies are from the Fermi level, and states are counted down to −17 eV. A shell may have gaps between its marks, so its centre is a mean and needn't be a level. Weight in a distant band can pull a mark far out, and the centre too.", "Densities of states are of both spins, and are converged to about 5%, except beside narrow peaks and in dips. Those at the Fermi level are averaged over about 0.1 eV, so beside a steep edge they take in its tail.", "The rest of the states lies in shells that aren't named, such as most elements' outer s, or in no orbital, as between the atoms. Most metals' empty p shells aren't projected on, so their neighbours' counts and shares take in part of that weight.", "The empty d shell of Ba is projected on for the shares, and not for the counts.", "The d shell of Ba is wide enough to take in part of the neighbours' states, so its weight at the Fermi level can be too high.", "These states are calculated without spin–orbit coupling, which would split Ba 5p, In 5p and Sn 5p.", "The remaining notes are on the crystal's structure and ground state.", "r²SCAN puts grey tin, the reference for Sn, about 0.1 eV per atom too far below white tin, the metal (against the real difference in Mehl et al., arXiv:2010.07168). So a metal's formation energy can be about 0.1 eV too high for each Sn atom, as our fit to measured intermetallics also finds, with a wide scatter. That changes its energy above the hull only where elemental Sn is a competing phase."], "values": {"filled_shells": {"Ba 5p": {"electrons_per_atom": 6.0, "centre_eV": -14.62, "lower_mark_eV": -14.7, "upper_mark_eV": -14.5}, "In 5s": {"electrons_per_atom": 1.2, "centre_eV": -5.74, "lower_mark_eV": -9.4, "upper_mark_eV": -1.7}, "In 5p": {"electrons_per_atom": 2.1, "centre_eV": -3.62, "lower_mark_eV": -8.8, "upper_mark_eV": -0.9}, "Sn 5s": {"electrons_per_atom": 1.4, "centre_eV": -7.61, "lower_mark_eV": -9.6, "upper_mark_eV": -3.1}, "Sn 5p": {"electrons_per_atom": 2.9, "centre_eV": -2.94, "lower_mark_eV": -6.6, "upper_mark_eV": -0.8}, "Ge 4s": {"electrons_per_atom": 1.6, "centre_eV": -7.98, "lower_mark_eV": -10.0, "upper_mark_eV": -2.8}, "Ge 4p": {"electrons_per_atom": 3.0, "centre_eV": -2.46, "lower_mark_eV": -6.5, "upper_mark_eV": -0.6}}, "states_at_the_fermi_level_per_eV_per_atom": 0.34, "mean_states_per_eV_per_atom_in_ranges_from_the_fermi_level": {"−1.5 to 0 eV": 0.37, "−0.3 to 0 eV": 0.31, "0 to 0.3 eV": 0.35, "0 to 1.5 eV": 0.51}, "shares_at_the_fermi_level_percent": {"In 5p": 27, "Sn 5p": 22, "Ba 5d": 15, "Ge 4p": 14, "In 5s": 11, "Sn 5s": 4, "Ge 4s": 2, "the rest": 5}, "states_at_the_fermi_level_per_eV_per_atom_of_its_element": {"Ba 5d": 0.25, "In 5s": 0.096, "In 5p": 0.22, "Sn 5s": 0.047, "Sn 5p": 0.24, "Ge 4s": 0.052, "Ge 4p": 0.48}}, "structure": {"cell": {"a": 5.286, "c": 10.95}, "sites": [["Ba", "2g", 0, 0.5, 0.2618], ["In", "1a", 0, 0, 0], ["In", "1b", 0.5, 0.5, 0], ["In", "2g", 0, 0.5, 0.6105], ["Sn", "1c", 0.5, 0.5, 0.5], ["Sn", "2g", 0, 0.5, 0.8721], ["Ge", "1d", 0, 0, 0.5]], "relaxed_in": "r²SCAN", "starting_structure": "a calculated one from the Alexandria database"}, "ground_state": {"method": "r²SCAN", "program": "our DFT code", "energy_above_hull_meV_per_atom": 42, "magnetic_order": "none"}, "notes_on_the_results": {"notes": ["Within 1.5 eV of the Fermi level the density of states, per eV and atom and averaged over about 0.1 eV, is highest (0.76) at the upper end of that range. Within 1.5 eV of the Fermi level it is lowest (0.24) at −0.35 eV."]}, "run_times": {"this_property": ["Our DFT code, r²SCAN single point with density of states, 2 runs (10 atoms, 196 k-points, 1,014-point k-mesh for the density of states): 37 s each on 16 vCPUs (AMD EPYC).", "Of these, the runs added for the analysis of the shells (methods run: r²SCAN) used 9.9 vCPU-minutes.", "Of these, the runs added for the analysis of the Fermi level (methods run: r²SCAN) used 9.9 vCPU-minutes.", "A calculation may also rest on runs that weren't added for it."]}}